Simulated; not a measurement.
{"series": "The resistance of the Σ39 (752)[-111] symmetric tilt boundary in cubic conductors", "what_changes": "the conductor, and with it any crystal structure and the boundary's lowest form, such as which element lies on its plane", "about": "These values are gathered from the members' own records, and the series may have further members that aren't given here. A pair of members is compared in the methods that have both. The methods disagree on it if two put it in opposite orders, each by more than any stated margin, and it's otherwise too close to tell if one is within that margin. Signs are counted likewise. A percentage is null where the mean size is within the margin. Agreement between methods doesn't show that they're right.", "quantities": [{"quantity": "the specific resistance at 300 K, in fΩ m²", "methods_and_checks": [{"for": ["Cu (fcc)", "Al (fcc)", "Mo (bcc)", "Nb (bcc)", "Rh (fcc)"], "about": "Landauer transmission from plane-wave DFT, in r²SCAN, PBEsol and LAK (the meta-GGA of Lebeda, Aschebrock and Kümmel), across one flat, ordered boundary that r²SCAN relaxed from potentials' proposals. The resistance leaves out the perfect crystals' ballistic one. This method missed its lab check. As a share of what measured polycrystals show for each boundary crossed, which is itself uncertain by up to twofold, the median resistance of clean coincidence boundaries was about 90% in Al, 20% in Cu and 20% in Ni. Against less certain measurements it was about 50% in Au and 80% in Mo. Aluminium's coherent twin resisted 9 times as much as in its one measurement, in each of two programs. Earlier studies by this method missed too, as real boundaries in bulk metals resisted more than the calculated ones."}, {"for": ["CoAl (CsCl type)"], "about": "The resistance leaves out the perfect crystals' ballistic one. We found no usable measurement of the resistance of a boundary or fault in such a compound. On elemental metals' clean boundaries this method missed its lab check, as in earlier studies, since real polycrystals resisted up to several times as much."}, {"for": ["Ir (fcc)", "Ta (bcc)", "W (bcc)"], "about": "Landauer transmission from plane-wave DFT, in r²SCAN, PBEsol, LAK (the meta-GGA of Lebeda, Aschebrock and Kümmel) and PBEsol+SOC (with spin–orbit coupling), across one flat, ordered boundary that r²SCAN relaxed from potentials' proposals. The resistance leaves out the perfect crystals' ballistic one. This method missed its lab check. As a share of what measured polycrystals show for each boundary crossed, which is itself uncertain by up to twofold, the median resistance of clean coincidence boundaries was about 90% in Al, 20% in Cu and 20% in Ni. Against less certain measurements it was about 50% in Au and 80% in Mo. Aluminium's coherent twin resisted 9 times as much as in its one measurement, in each of two programs. Earlier studies by this method missed too, as real boundaries in bulk metals resisted more than the calculated ones."}, {"for": ["IrAl (CsCl type)"], "about": "Landauer transmission from plane-wave DFT, in r²SCAN, PBEsol, LAK (the meta-GGA of Lebeda, Aschebrock and Kümmel) and PBEsol+SOC (with spin–orbit coupling), across one flat, ordered boundary that r²SCAN relaxed from potentials' proposals. The resistance leaves out the perfect crystals' ballistic one. We found no usable measurement of the resistance of a boundary or fault in such a compound. On elemental metals' clean boundaries this method missed its lab check, as in earlier studies, since real polycrystals resisted up to several times as much."}, {"for": ["NiAl (CsCl type)", "RhAl (CsCl type)", "RuAl (CsCl type)"], "about": "Landauer transmission from plane-wave DFT, in r²SCAN, PBEsol and LAK (the meta-GGA of Lebeda, Aschebrock and Kümmel), across one flat, ordered boundary that r²SCAN relaxed from potentials' proposals. The resistance leaves out the perfect crystals' ballistic one. We found no usable measurement of the resistance of a boundary or fault in such a compound. On elemental metals' clean boundaries this method missed its lab check, as in earlier studies, since real polycrystals resisted up to several times as much."}, {"for": ["V (bcc)"], "about": "The resistance leaves out the perfect crystals' ballistic one. This method missed its lab check. As a share of what measured polycrystals show for each boundary crossed, which is itself uncertain by up to twofold, the median resistance of clean coincidence boundaries was about 90% in Al, 20% in Cu and 20% in Ni. Against less certain measurements it was about 50% in Au and 80% in Mo. Aluminium's coherent twin resisted 9 times as much as in its one measurement, in each of two programs. Earlier studies by this method missed too, as real boundaries in bulk metals resisted more than the calculated ones."}], "members": [{"member": "Cu (fcc)", "r²SCAN": 0.147, "PBEsol": 0.145, "LAK": 0.151}, {"member": "Al (fcc)", "r²SCAN": 0.379, "PBEsol": 0.329, "LAK": 0.393}, {"member": "CoAl (CsCl type)"}, {"member": "Ir (fcc)", "note": "In the transmission's longer slab r²SCAN leaves a force of 0.13 eV/Å on a relaxed atom.", "r²SCAN": 0.632, "PBEsol": 0.613, "LAK": 0.671, "PBEsol+SOC": 0.663}, {"member": "IrAl (CsCl type)", "note": "In r²SCAN, PBEsol, LAK and PBEsol+SOC: a crystal's potential in the slab strays from its bulk's by over 0.15 eV somewhere, so the slab may be too short. In the transmission's longer slab r²SCAN leaves a force of 0.16 eV/Å on a relaxed atom.", "r²SCAN": 9.54, "PBEsol": 8.94, "LAK": 10.9, "PBEsol+SOC": 10.6}, {"member": "Mo (bcc)", "r²SCAN": 0.8, "PBEsol": 0.766, "LAK": 0.842}, {"member": "Nb (bcc)", "r²SCAN": 0.582, "PBEsol": 0.558, "LAK": 0.609}, {"member": "NiAl (CsCl type)", "r²SCAN": 0.802, "PBEsol": 0.774, "LAK": 0.845}, {"member": "Rh (fcc)", "note": "In the transmission's longer slab r²SCAN leaves a force of 0.11 eV/Å on a relaxed atom.", "r²SCAN": 0.443, "PBEsol": 0.446, "LAK": 0.437}, {"member": "RhAl (CsCl type)", "r²SCAN": 4.84, "PBEsol": 4.62, "LAK": 5.26}, {"member": "RuAl (CsCl type)", "r²SCAN": 0.989, "PBEsol": 0.938, "LAK": 1.06}, {"member": "Ta (bcc)", "r²SCAN": 0.747, "PBEsol": 0.696, "LAK": 0.821, "PBEsol+SOC": 0.71}, {"member": "V (bcc)"}, {"member": "W (bcc)", "r²SCAN": 1.36, "PBEsol": 1.23, "LAK": 1.7, "PBEsol+SOC": 1.44}]}]}